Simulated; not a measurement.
{"formula": "BaSrAu2In2", "space_group": "P-3m1", "property": "relaxed structure and formation energy", "method": {"name": "r²SCAN", "program": "our DFT code", "known_error": "On alloys and other crystals with few anions or none in our tests, it missed measured formation enthalpies by 0.05 eV per atom and volumes by 1.5% on average. Its competing phases and elements may have used any of our builds. Put on one zero, their energies agreed within 0.13 meV per atom in nine of ten, but about one magnetic run in fifty ended in another state."}, "notes": ["A learned potential took the relaxation's first steps, and DFT finished it. No distortion of lower symmetry was looked for, except any that an order of spins or orbitals brings, so the crystal may be unstable against one.", "The values with spin–orbit coupling rest on a further run, with no atom moved. All the others leave it out. In our tests on six compounds, our DFT code and VASP differed by 0.01 eV per atom on average in the coupling's effect on the formation energy.", "The hull is built from a list of measured and predicted phases of these elements, in the same method. Most of those were relaxed by a learned potential and then loosely by DFT, which in a few left the potential's cell as it was.", "In our tests the cohesive energies of 22 transition metals missed by 0.4 eV per atom on average, and a compound carries its elements' errors in proportion.", "The states at the Fermi level are averaged over about 0.1 eV.", "The formation energy is relative to bcc Ba, fcc Sr (ferromagnetic in r²SCAN, unlike the real metal; the moments lower that metal by about 8 meV per Sr atom), fcc Au and tetragonal In.", "Our list of phases has no other structure of this formula, so none was compared."], "values": {"formation_energy_eV_per_atom": -0.684, "energy_above_hull_meV_per_atom": 56, "cohesive_energy_eV_per_atom": 3.26, "band_gap_eV": 0.0, "states_at_fermi_level_per_eV_per_atom": 0.81, "unenhanced_sommerfeld_coefficient_mJ_per_K2_per_mol_of_atoms": 1.91, "density_g_per_cm3": 8.04, "volume_Å3_per_atom": 29.2, "magnetic_order": "none", "formation_energy_with_spin_orbit_eV_per_atom": -0.696, "band_gap_with_spin_orbit_eV": 0.0, "states_at_fermi_level_with_spin_orbit_per_eV_per_atom": 0.77, "dimensions_of_bonding": 3, "is_polar": false, "nearest_neighbours_Å": {"Au–In": 2.82, "Sr–Au": 3.39, "Ba–In": 3.65}, "neighbours": {"Ba": "6 In at 3.65 Å and 6 Au at 3.67 Å", "Sr": "6 Au at 3.39 Å and 6 In at 3.41 Å", "Au": "3 In at 2.82 Å, 3 Sr at 3.39 Å and 3 Ba at 3.67 Å", "In": "3 Au at 2.82 Å, 3 Sr at 3.41 Å and 3 Ba at 3.65 Å"}, "lowest_mixture_of_other_formulas": [{"formula": "SrAuIn", "space_group": "Pnma", "share_of_atoms": 0.5, "formation_energy_eV_per_atom": -0.745, "structure_is_from": "the Materials Project"}, {"formula": "BaAu2", "space_group": "P6/mmm", "share_of_atoms": 0.25, "formation_energy_eV_per_atom": -0.816, "structure_is_from": "the Materials Project"}, {"formula": "BaIn2", "space_group": "Imma", "share_of_atoms": 0.25, "formation_energy_eV_per_atom": -0.655, "structure_is_from": "the Materials Project"}], "energy_above_that_mixture_meV_per_atom": 56}, "structure": {"cell": {"a": 4.886, "c": 8.472}, "sites": [["Ba", "1a", 0, 0, 0], ["Sr", "1b", 0, 0, 0.5], ["Au", "2d", "1/3", "2/3", 0.2771], ["In", "2d", "1/3", "2/3", 0.7261]], "relaxed_in": "r²SCAN", "before_relaxation": {"source": "a calculated one from the Alexandria database", "space_group": "P-3m1", "cell": {"a": 4.95, "c": 8.409}, "sites": [["Ba", "1a", 0, 0, 0], ["Sr", "1b", 0, 0, 0.5], ["Au", "2d", "1/3", "2/3", 0.2782], ["In", "2d", "1/3", "2/3", 0.7244]]}}, "notes_on_the_results": {"notes": ["No lower state came from starting with parallel spins."]}, "run_times": {"relaxation_and_ground_state": ["The learned potential PET-MAD, first guess at the structure, which DFT may not use (6 atoms): 16 s on 4 vCPUs (Intel Xeon).", "Our DFT code, r²SCAN single point, 5 runs (6 atoms): from 7 s (243 k-points, light settings) to 16 s (600 k-points) on 4 vCPUs (AMD EPYC), summing to 56 s.", "Our DFT code, r²SCAN relaxation (6 atoms, 288 k-points, 5 steps): 20 s on 4 vCPUs (AMD EPYC).", "Our DFT code, r²SCAN single point with band energies (6 atoms, 320 k-points, bands at 161 k-points): 18 s on 4 vCPUs (AMD EPYC).", "Our DFT code, r²SCAN single point with density of states (6 atoms, 144 k-points, 1,152-point k-mesh for the density of states): 12 s on 4 vCPUs (AMD EPYC).", "Our DFT code, r²SCAN+SOC single point with density of states (6 atoms, 144 k-points, 1,152-point k-mesh for the density of states): 16 s on 16 vCPUs (AMD EPYC).", "Together these used 12 vCPU-minutes."]}}